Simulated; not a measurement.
{"formula": "C9H11FN2O3", "space_group": "P-1", "property": "electric field gradients and quadrupole couplings", "method": {"name": "r²SCAN+rVV10", "program": "dft", "known_error": "In our tests on 74 crystals, 83 quadrupole couplings of various elements lay typically 10% from the measured ones, and within 25% four times in five, though small ones can be far off."}, "notes": ["The gradients are for atoms at rest. Vzz is the tensor's principal value of largest size. A coupling is the size of eQVzz/h, for the isotope's tabulated quadrupole moment Q (Stone, IAEA, INDC(NDS)-0833, 2021). A site's number counts its element's sites in the structure's order.", "Our tests had no ²H, and no ¹⁴N in a molecule. Where water or a CH₃, NH₃ or NH₄ group turns, a measured coupling is an average, and can be far smaller.", "The remaining notes are on the crystal's structure and ground state.", "In a crystal of molecules, the gap in r²SCAN+rVV10 was typically 35 to 45% narrower than by G₀W₀ in our tests."], "caution": "Some of these results are doubtful; see the notes after them.", "structure": {"cell": {"a": 5.356, "b": 9.245, "c": 9.813, "alpha": 102.57, "beta": 99.07, "gamma": 105.8}, "sites": [["C", "2i", 0.0461, 0.428, 0.1858], ["C", "2i", 0.1473, 0.3438, 0.671], ["C", "2i", 0.1681, 0.5106, 0.3212], ["C", "2i", 0.171, 0.844, 0.6216], ["C", "2i", 0.1808, 0.5449, 0.8923], ["C", "2i", 0.2287, 0.7047, 0.5405], ["C", "2i", 0.2716, 0.0324, 0.864], ["C", "2i", 0.3832, 0.9334, 0.76], ["C", "2i", 0.3712, 0.9641, 0.2735], ["H", "2i", -0.0273, 0.8011, 0.6426], ["H", "2i", 0.1014, 0.9606, 0.8934], ["H", "2i", 0.148, 0.9206, 0.5531], ["H", "2i", 0.2066, 0.1156, 0.8156], ["H", "2i", 0.2194, 0.8989, 0.1751], ["H", "2i", 0.3402, 0.4929, 0.3803], ["H", "2i", 0.285, 0.0333, 0.346], ["H", "2i", 0.4175, 0.4055, 0.8636], ["H", "2i", 0.4246, 0.0996, 0.9612], ["H", "2i", 0.4278, 0.8795, 0.3238], ["H", "2i", 0.4408, 0.8483, 0.8092], ["O", "2i", 0.2442, 0.2515, 0.6103], ["O", "2i", 0.296, 0.6147, 0.0174], ["O", "2i", 0.3933, 0.6517, 0.5908], ["N", "2i", 0.0799, 0.6257, 0.3945], ["N", "2i", 0.2568, 0.4294, 0.8119], ["F", "2i", 0.1362, 0.3199, 0.1148]], "relaxed_in": "r²SCAN+rVV10", "starting_structure": "a measured one from the Crystallography Open Database"}, "values": {"sites": {"C1": {"Vzz_1e21_V_per_m2": 4.11, "asymmetry": 0.53}, "C2": {"Vzz_1e21_V_per_m2": -2.11, "asymmetry": 0.86}, "C3": {"Vzz_1e21_V_per_m2": -3.35, "asymmetry": 0.23}, "C4": {"Vzz_1e21_V_per_m2": 1.32, "asymmetry": 0.41}, "C5": {"Vzz_1e21_V_per_m2": 3.03, "asymmetry": 0.76}, "C6": {"Vzz_1e21_V_per_m2": -4.03, "asymmetry": 0.87}, "C7": {"Vzz_1e21_V_per_m2": 0.58, "asymmetry": 0.5}, "C8": {"Vzz_1e21_V_per_m2": 0.82, "asymmetry": 0.79}, "C9": {"Vzz_1e21_V_per_m2": 0.6, "asymmetry": 0.44}, "H1": {"Vzz_1e21_V_per_m2": 2.67, "asymmetry": 0.05, "isotope": "2H", "quadrupole_coupling_size_MHz": 0.185, "highest_NQR_line_MHz": 0.141}, "H2": {"Vzz_1e21_V_per_m2": 2.79, "asymmetry": 0.03, "isotope": "2H", "quadrupole_coupling_size_MHz": 0.193, "highest_NQR_line_MHz": 0.146}, "H3": {"Vzz_1e21_V_per_m2": 2.71, "asymmetry": 0.05, "isotope": "2H", "quadrupole_coupling_size_MHz": 0.187, "highest_NQR_line_MHz": 0.143}, "H4": {"Vzz_1e21_V_per_m2": 2.84, "asymmetry": 0.02, "isotope": "2H", "quadrupole_coupling_size_MHz": 0.196, "highest_NQR_line_MHz": 0.148}, "H5": {"Vzz_1e21_V_per_m2": 2.81, "asymmetry": 0.04, "isotope": "2H", "quadrupole_coupling_size_MHz": 0.194, "highest_NQR_line_MHz": 0.147}, "H6": {"Vzz_1e21_V_per_m2": 2.71, "asymmetry": 0.05, "isotope": "2H", "quadrupole_coupling_size_MHz": 0.187, "highest_NQR_line_MHz": 0.143}, "H7": {"Vzz_1e21_V_per_m2": 2.79, "asymmetry": 0.02, "isotope": "2H", "quadrupole_coupling_size_MHz": 0.193, "highest_NQR_line_MHz": 0.146}, "H8": {"Vzz_1e21_V_per_m2": 2.76, "asymmetry": 0.18, "isotope": "2H", "quadrupole_coupling_size_MHz": 0.19, "highest_NQR_line_MHz": 0.151}, "H9": {"Vzz_1e21_V_per_m2": 2.85, "asymmetry": 0.03, "isotope": "2H", "quadrupole_coupling_size_MHz": 0.197, "highest_NQR_line_MHz": 0.149}, "H10": {"Vzz_1e21_V_per_m2": 2.75, "asymmetry": 0.03, "isotope": "2H", "quadrupole_coupling_size_MHz": 0.19, "highest_NQR_line_MHz": 0.144}, "H11": {"Vzz_1e21_V_per_m2": 2.7, "asymmetry": 0.02, "isotope": "2H", "quadrupole_coupling_size_MHz": 0.186, "highest_NQR_line_MHz": 0.141}, "O1": {"Vzz_1e21_V_per_m2": -14.5, "asymmetry": 0.3, "isotope": "17O", "quadrupole_coupling_size_MHz": 8.96, "highest_NQR_line_MHz": 2.64}, "O2": {"Vzz_1e21_V_per_m2": -14.5, "asymmetry": 0.29, "isotope": "17O", "quadrupole_coupling_size_MHz": 9.0, "highest_NQR_line_MHz": 2.65}, "O3": {"Vzz_1e21_V_per_m2": -16.0, "asymmetry": 0.12, "isotope": "17O", "quadrupole_coupling_size_MHz": 9.93, "highest_NQR_line_MHz": 2.97}, "N1": {"Vzz_1e21_V_per_m2": -6.94, "asymmetry": 0.11, "Vzz_axis": "at 90° to its shortest bond (to C)", "isotope": "14N", "quadrupole_coupling_size_MHz": 3.43, "highest_NQR_line_MHz": 2.66}, "N2": {"Vzz_1e21_V_per_m2": -6.12, "asymmetry": 0.5, "Vzz_axis": "at 89° to the line to its nearest atom, an H", "isotope": "14N", "quadrupole_coupling_size_MHz": 3.02, "highest_NQR_line_MHz": 2.65}, "F": {"Vzz_1e21_V_per_m2": 28.8, "asymmetry": 0.13}}}, "ground_state": {"method": "r²SCAN+rVV10", "program": "dft", "energy_above_hull_meV_per_atom": 223, "magnetic_order": "none"}, "notes_on_the_results": {"notes": ["By Löwdin's projections, N1's p orbital along the axis of Vzz holds 1.53 electrons, and the two across it 1.19 each on average; N2's p orbital along the axis of Vzz holds 1.55 electrons, and the two across it 1.25 each on average. These counts move charge from anions to cations, so they compare only between sites with like neighbours, and to about 0.03 electron. In our tests such counts followed large changes of a gradient, but not always those of about 10%.", "Where the asymmetry is near 1, Vzz's sign and axis say little.", "The remaining notes are on the crystal's structure and ground state.", "Its volume ends 5% smaller than in the measured structure from which it began. The calculation leaves out thermal and zero-point expansion."]}, "run_times": {"this_property": ["r²SCAN+rVV10 single point with electric field gradients (52 atoms, 96 k-points): 44 s on 16 vCPUs (Intel Xeon).", "r²SCAN+rVV10 single point (52 atoms, 96 k-points): 44 s on 16 vCPUs (Intel Xeon).", "Together these used 23 vCPU-minutes."]}}